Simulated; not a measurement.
{"formula": "Sc5RhPt2", "space_group": "Pbam", "property": "plasma frequency and Fermi velocity", "method": {"name": "r²SCAN", "program": "The DFT code and BoltzTraP2 26.3.1", "known_error": "In our tests on 28 metals, its plasma frequencies missed the measured ones by 13% in the median and were mostly too high, most of all in the magnets Fe and FeSn, at 1.7 and 2.6 times the measured."}, "notes": ["BoltzTraP2 interpolated the bands from 792 irreducible k-points. The sums over the Fermi surface are at 300 K, without spin–orbit coupling. The plasma frequency is Drude's, unscreened. All electrons are taken to have one mean free path λ, which isn't calculated. Correlations that make electrons heavier are left out."], "structure": {"cell": {"a": 6.359, "b": 10.868, "c": 4.495}, "sites": [["Sc", "2a", 0, 0, 0], ["Sc", "4g", 0.1515, 0.2854, 0], ["Sc", "4h", 0.18, 0.5969, 0.5], ["Rh", "2c", 0, 0.5, 0], ["Pt", "4h", 0.0811, 0.8464, 0.5]], "relaxed_in": "r²SCAN", "starting_structure": "a calculated one from the Alexandria database"}, "values": {"plasma_frequency_eV": 2.34, "rms_fermi_velocity_1e5_m_per_s": 2.41, "resistivity_times_mean_free_path_1e-16_ohm_m2": 23.8, "lowest_plasma_frequency_eV": 2.04, "highest_plasma_frequency_eV": 2.68, "resistivity_times_mean_free_path_along_best_axis_1e-16_ohm_m2": 20.4, "resistivity_times_mean_free_path_along_worst_axis_1e-16_ohm_m2": 28.9}, "ground_state": {"method": "r²SCAN", "program": "dft", "energy_above_hull_meV_per_atom": 73, "magnetic_order": "none"}, "notes_on_the_results": {"notes": ["The plasma frequency is 2.68 eV along c, 2.25 along b and 2.04 along a, with a root mean square of 2.34. On their own k-mesh, these sums have 0.70 states per eV and atom at the Fermi level.", "The resistivity times λ is 20.4 × 10⁻¹⁶ Ω m² along c, 23.6 along b and 28.9 along a, with a harmonic mean of 23.8."]}, "run_times": {"this_property": ["r²SCAN single point with band energies, 7 runs (16 atoms, 140 k-points): from 8 s (bands at 54 k-points) to 94 s (bands at 320 k-points) on 16 vCPUs, summing to 5.2 min.", "BoltzTraP2, band interpolation and Boltzmann transport, 4 runs (16 atoms): from 3 s (8 bands, 54 irreducible k-points) to 8 s (9 bands, 792 irreducible k-points) on 4 vCPUs (AMD EPYC), summing to 19 s.", "Together these used 84 vCPU-minutes."]}}